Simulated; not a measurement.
{"formula": "Y2Zr3Rh2", "space_group": "C2/m", "property": "optical response and colour of a metal", "method": {"name": "r²SCAN", "program": "dft", "known_error": "In our tests on 21 metals, its reflectance near 633 nm missed the measured one by 4 percentage points in the median, but by 19 to 28 in copper, TiN and AuAl₂, and in an earlier test by 38 in VN."}, "notes": ["The spectrum is that of independent particles, without local fields or spin–orbit coupling. The free electrons' damping isn't calculated, but taken as 0.1 eV. The transitions between bands are smeared by 0.1 eV, and their lifetimes, which would smooth peaks and dips, are left out.", "A reflectance is a flat surface's at normal incidence, and the colour is that of its mirror reflection in daylight. They and ε are means over polarisations. The film is free-standing and has that mean ε, and the sunlight is AM1.5G. The sphere is far smaller than the wavelength, and a value for a range is a mean over photon energy.", "The lowest plasmon is taken as the first energy at which ε₁ rises through zero with an ε₂ under 2, or under 5 if that zero is sharp. The strongest peak of energy loss can lie far higher. Over 8 eV ε₁ often grazes zero, so the plasmon can be many eV wide, and another zero could have counted. Its energy hasn't been tested against measurement."], "values": {"unscreened_plasma_energy_of_free_electrons_eV": 2.8, "least_unscreened_plasma_energy_over_polarisations_eV": 2.24, "polarisation_of_plasmon_and_onset": "in the direction in which the crystal conducts best", "lowest_plasmon_eV": 13.28, "interband_onset_eV": null, "reflectance_percent": {"450 nm": 48, "550 nm": 54, "633 nm": 58, "650 nm": 58}, "permittivity_at_633_nm": {"ε1": -2.8, "ε2": 22}, "interband_ε2": {"0.5 eV": 77, "0.75 eV": 55, "1 eV": 41, "1.25 eV": 34, "1.5 eV": 26, "2 eV": 21, "3 eV": 14, "5 eV": 7.8}, "plasmonic_quality_−ε1/ε2_at_633_nm": 0.13, "colour_CIELAB": {"L*": 79, "a*": 1, "b*": 6, "C*": 6}, "sunlight_absorbed_by_an_opaque_piece_percent": 41, "daylight_through_a_10_nm_film_percent": 25, "width_of_hyperbolic_range_eV": 0.0, "absorption_of_a_small_sphere_in_water_um2_per_um3": {"400 to 700 nm": 16, "700 to 1350 nm": 4.9}, "mean_interband_ε2_from_800_to_2500_nm": 44}, "structure": {"cell": {"a": 11.793, "b": 3.65, "c": 8.312, "beta": 116.57}, "sites": [["Y", "4i", 0.3533, 0, 0.2007], ["Zr", "2a", 0, 0, 0], ["Zr", "4i", 0.1191, 0, 0.4432], ["Rh", "4i", 0.3454, 0, 0.7619]], "relaxed_in": "r²SCAN", "starting_structure": "a calculated one from the Alexandria database"}, "ground_state": {"method": "r²SCAN", "program": "dft", "energy_above_hull_meV_per_atom": 57, "magnetic_order": "none"}, "notes_on_the_results": {"notes": ["The free electrons' plasma energy is 2.80 eV (3.1 along b, 3.0 at 48° from c and 2.2 at 21° from a). The plasmon is given for light polarised in the direction in which the crystal conducts best. With the transitions between bands, the lowest plasmon lies at 13.28 eV, where that polarisation's ε₁ rises through zero and ε₂, with the free electrons' part, is 0.87.", "For light polarised in the direction in which the crystal conducts best, the ε₂ of the transitions between bands is already over 1 at 0.3 eV, the lowest energy that is looked at, so no onset is given. A clear window, in which it stays under 1 just above the plasmon, is looked for only where the plasmon lies under 5 eV.", "At 633 nm, depending on the polarisation, the reflectance runs from 56 to 59%, a contrast of 3 points.", "The absorption of a small sphere of it in water has no strong, clear peak between 0.5 and 5 eV, but rises to 67 μm² per μm³ by 5 eV. The sphere's plasmon needs ε₁ near −3.5 and a small ε₂.", "From 2.22 eV to 3.75 eV, ε₁ is negative for one polarisation and positive for another, and that is the widest of several such stretches. But to count as hyperbolic it has to be larger in size than ε₂ in both, and no such range is 0.05 eV wide. Within that stretch it comes nearest at 2.84 eV, where ε is −2.8 + 13i along b and 3.1 + 12i at 11° from a."]}, "run_times": {"this_property": ["r²SCAN single point with independent-particle optics (7 atoms, 432 k-points, 129 bands, k·p interpolation between the k-points): 2.1 min on 4 vCPUs (AMD EPYC)."]}}